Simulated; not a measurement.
{"material": "amorphous Hf₈₀La₂₀ oxide", "nominal_atomic_percent": {"Hf": 27.59, "La": 6.9, "O": 65.52}, "how_its_cells_were_made": "The learned potential PET-MAD-S 1.6 cooled 6 melts of about 100 atoms (starting temperature 4400 K) at 96 to 98 K/ps, with its pressure corrected to DFT's, to 45% of their starting temperature, and then to 300 K in a few ps. VASP, in r²SCAN+rVV10 without spin, then relaxed each glass's atoms and volume at 0 K. Springs kept the hot anions from pairing. So fast a quench leaves more disorder than a real glass has, and the composition may really crystallise or unmix.", "cell": "Number 5 of 6. One cell's values scatter about the glass's.", "atoms_in_the_cell": {"Hf": 28, "La": 6, "O": 65}, "structure": {"method": "A learned potential's quench, last relaxed in r²SCAN+rVV10 by our DFT code.", "cubic_cell_side_angstrom": 11.207, "positions_angstrom": {"Hf": [[4.39, 4.79, 8.95], [0.78, 6.85, 8.28], [0.61, 9.71, 10.69], [7.55, 6.76, 3.34], [8.65, 9.19, 0.72], [10.09, 3.99, 10.07], [5.74, 6.8, 11.17], [3.41, 7.79, 6.71], [8.53, 0.26, 6.02], [0.98, 9.76, 5.54], [7.28, 2.88, 3.82], [10.61, 3.45, 5.31], [2.07, 4.59, 3.46], [10.14, 6.58, 5.23], [3.64, 10.57, 3.69], [7.11, 10.21, 3.37], [9.97, 4.38, 1.92], [9.57, 9.18, 8.22], [7.18, 2.03, 8.66], [6.2, 0.95, 0.93], [9.7, 0.86, 10.38], [4.94, 4.63, 5.22], [5.27, 1.1, 6.16], [4.38, 7.14, 3.26], [4.5, 3.75, 1.42], [11.04, 1.14, 7.63], [2.28, 2.15, 5.8], [3.55, 9.74, 0.54]], "La": [[6.3, 9.6, 9.32], [0.51, 7.51, 2.3], [6.65, 8.57, 6.14], [7.76, 5.61, 7.76], [3.67, 1.48, 9.45], [1.11, 1.27, 2.14]], "O": [[9.25, 5.17, 0.3], [1.01, 2.73, 4.09], [8.48, 3.71, 8.98], [0.66, 2.92, 6.86], [8.24, 8.54, 2.56], [5.2, 10.84, 10.98], [5.66, 0.57, 8.23], [1.86, 8.6, 0.63], [2.99, 4.06, 5.28], [4.23, 4.93, 3.17], [7.28, 8.08, 11.1], [7.19, 1.8, 6.58], [2.42, 6.62, 3.26], [1.56, 8.45, 7.08], [10.48, 8.55, 0.69], [5.44, 4.99, 7.08], [9.43, 4.78, 6.16], [8.05, 7.86, 8.24], [10.03, 1.56, 5.8], [0.4, 5.24, 4.74], [2.83, 6.32, 8.04], [4.54, 8.24, 10.74], [6.12, 8.27, 3.85], [11.02, 10.86, 9.12], [9.04, 1.07, 8.26], [3.03, 9.16, 5.13], [9.48, 6.14, 3.1], [7.84, 10.9, 1.5], [7.62, 1.34, 10.56], [6.06, 6.1, 9.37], [4.67, 2.13, 0.32], [11.2, 8.28, 9.37], [4.48, 6.75, 5.27], [2.97, 0.04, 1.84], [0.59, 5.01, 2.0], [1.47, 0.37, 6.61], [8.29, 9.81, 4.92], [11.17, 5.31, 9.16], [10.39, 7.26, 7.11], [9.28, 3.34, 3.59], [3.93, 8.87, 2.41], [6.79, 4.91, 4.18], [3.59, 1.07, 4.71], [7.7, 0.94, 4.12], [2.38, 10.7, 10.37], [5.57, 2.73, 4.92], [4.47, 5.1, 11.18], [7.81, 10.19, 7.45], [4.8, 8.71, 7.65], [5.96, 6.47, 1.99], [2.96, 3.58, 9.39], [10.87, 11.18, 0.58], [10.96, 2.21, 9.45], [10.2, 2.73, 0.66], [1.42, 10.76, 3.85], [6.42, 2.84, 2.05], [3.76, 2.05, 7.1], [2.68, 3.23, 1.99], [11.19, 8.22, 4.56], [5.46, 11.18, 2.57], [5.65, 3.22, 9.05], [10.36, 10.3, 6.64], [8.82, 10.06, 10.03], [5.57, 10.58, 5.14], [8.13, 6.97, 5.28]]}}, "density": {"method": "The volume that VASP's r²SCAN+rVV10 gave after the learned potential's quench.", "known_error": "It was 4% from the measured density (root mean square) in 45 oxide glasses and dense films.", "g_per_cm3": 8.11}, "thermal_conductivity": {"method": "Calculated by the harmonic theory of Allen and Feldman, in r²SCAN+rVV10 without spin, by our plane-wave PAW DFT code. That relaxed the cell's atoms again at its volume, to 0.003 eV/Å, and found its force constants by perturbation theory, at 500 eV and Γ. They were interpolated to 4×4×4 wavevectors, with the long-ranged forces of the Born charges. A mode's diffusivity sums its couplings to the others by the heat flux, and we gave that sum's delta function a Gaussian's standard deviation of 1 meV, which is four spacings of the lower half of the modes. The modes have Bose–Einstein statistics, and the structure is frozen at every temperature. Anharmonicity, the long free paths of sound waves, any electrons' heat and a film's interfaces are left out.", "known_error": "It usually reads low, and it failed its check on films. For about 55 bulk oxide glasses at room temperature, it gave a median 0.8 of the measured value, and 0.65 to 1.1 for eight in ten. About a quarter of those were measured as diffusivities, which we multiplied by our own heat capacities. For 19 oxide and nitride films the median was 0.8 too, but that range was 0.5 to 1.6, and it predicted the changes between one laboratory's films no better than assuming none. In–Zn and In–Ga–Zn oxides read 0.45 to 0.75, and no oxide of Hf or Zr could be checked. Other temperatures are nearly unchecked, and the cold values can be much lower still, as Si₃N₄'s was at 100 K.", "at_300_k_w_per_m_k": 0.708, "along_x_y_and_z_at_300_k_w_per_m_k": [0.697, 0.711, 0.716], "by_temperature_w_per_m_k": {"100 K": 0.369, "150 K": 0.496, "200 K": 0.591, "250 K": 0.659, "300 K": 0.708, "400 K": 0.768, "500 K": 0.801, "600 K": 0.821}}, "dielectric_response": {"method": "Perturbation theory in r²SCAN+rVV10 by our DFT code, on a shifted 2×2×2 mesh, with the ions' part from the harmonic modes at Γ. One soft mode can dominate that part in a cell.", "known_error": "These weren't themselves checked against measurements. In 356 oxide cells both constants were a median 2% above those of a method in VASP, whose static constant erred by about 25% against measured oxides. That one was 1.6 to 1.8 times too high for five of nine films with much La or Zr, and only 0.4 to 0.6 of the four highest measured constants, those of Nb₂O₅, SrTa₂O₆, LaLuO₃ and a bismuth borate.", "electronic_dielectric_constant": 4.01, "static_dielectric_constant": 16.6, "mean_born_charges_e": {"Hf": 4.81, "La": 4.23, "O": -2.46}}, "run_times": ["r²SCAN+rVV10 relaxation, perturbation theory with a field and Allen–Feldman sums in our DFT code (99 atoms): 894 s on 16 vCPUs (AMD EPYC)."]}